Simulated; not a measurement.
{"formula": "HfO2", "space_group": "Pca2_1", "property": "point defect", "of": {"defect": "Bi on Hf's site"}, "method": {"name": "r²SCAN supercell at one k-point, searched from several starting structures in PBEsol, relaxed in VASP, given its energies by single points in our DFT code, corrected for its size, and set against HSE06's band edges, with VASP's changes of energy in a larger supercell of 192 atoms", "program": "VASP 6.6.1 for the supercells' structures, with our DFT code for their energies, our DFT code for the band edges and the permittivity, and pydefect 0.10.1 for the correction", "known_error": "This sort of defect wasn't checked systematically, but donors' levels deeper than 0.1 eV were 0.4 eV from measured ones on average, and anion vacancies' 0.6 eV; formation energies were 0.5 eV off for Schottky and Frenkel pairs, nearly all in halides, and a like calculation of neutral oxygen vacancies was 0.8 eV off; those tests had no larger supercell. All those tests but the oxygen vacancies' had VASP's energies for the supercells, and not our DFT code's. The cells weren't relaxed again in our DFT code, which would usually change the energies only slightly. A capture's relaxation and emission peak are more sensitive to that."}, "notes": ["Charges from +1 to −1 were calculated, in a supercell of 96 atoms whose images lie 10.5 Å apart. There, at one mean-value k-point, away from Γ, VASP relaxed 20 defect structures with PBEsol, and then, with r²SCAN, the best at each charge that the defect held. A relaxation stops, often at its first step in the second functional, once it is predicted to gain under 4 meV more in the first or 8 meV in the second, and that gain is counted. One that runs out of steps may have up to 50 meV left. The size correction (after Kumagai and Oba) uses a static permittivity of 19 to 24 by axis.", "Spin–orbit coupling is left out, and could move a level in the 6p shell of Bi by half an eV or more, though hardly one in its 6s shell.", "The remaining notes are on the crystal's structure and ground state.", "The gap in r²SCAN is typically 20 to 30% too narrow, by our tests."], "caution": "Some of these results are doubtful; see the notes after them.", "structure": {"cell": {"a": 5.247, "b": 5.031, "c": 5.06}, "sites": [["Hf", "4a", 0.0325, 0.233, 0], ["O", "4a", 0.133, 0.43, 0.3602], ["O", "4a", 0.2321, 0.9611, 0.7499]], "relaxed_in": "r²SCAN", "starting_structure": "a calculated one from the Materials Project"}, "values": {"host_band_gap_eV": 6.08, "stable_charges": [1, -1], "further_charges_may_be_stable": true, "transition_levels": [{"charges": "+1/-1", "above_valence_band_eV": 2.05, "below_conduction_band_eV": 4.03}], "formation_energy_with_fermi_level_at_valence_band_top_eV": {"+1": -0.67, "0": 1.45, "-1": 3.44}, "formation_energy_with_fermi_level_in_mid_gap_eV": 0.39, "growth_for_these_energies": {"favours_the_defect": "most", "chemical_potentials_from_elements_at_0_K_eV": {"Bi": -1.56, "Hf": -9.14}, "in_equilibrium_with": ["O₂ gas at 1000 K and 1 bar", "solid Bi₂O₃ from the Materials Project"]}, "capture_of_a_carrier": {"charge_before": 1, "captures": "electron", "zero_phonon_line_eV": 3.97, "relaxation_energy_eV": 1.02, "mean_phonon_energy_meV": 75, "huang_rhys_factor": 13.6, "classical_barrier_to_nonradiative_capture_eV": 2.13, "emission_peak_if_radiative_eV": 2.95, "emission_width_at_300_K_eV": 0.69}}, "ground_state": {"method": "r²SCAN", "program": "our DFT code", "energy_above_hull_meV_per_atom": 20, "magnetic_order": "none"}, "notes_on_the_results": {"notes": ["Aligned by the mean electrostatic potential, HSE06's valence-band top lies 0.71 eV below r²SCAN's, and its conduction-band bottom 0.47 eV above r²SCAN's, whose gap is 4.90 eV with the supercell's settings. These values leave out spin–orbit coupling, which narrows the ground state's gap by 0.05 eV. Unless it is said below, a deep level stays put while those edges move, so its depth changes by that edge's shift.", "The formation energies and levels are from single points in our DFT code with r²SCAN, at the same k-point, on the structures that VASP relaxed: the perfect cell's and the defect's at charges of +1, 0 and −1, and also as the trapped hole distorts it. The elements' energies are our DFT code's too, as the chemical potentials are. The structures, the spins, the orbitals that decide which states count, the changes in the larger supercell and the relaxation that follows a capture are VASP's. So are r²SCAN's own gap and band edges above, and the energy by which the perfect crystal traps a carrier, which therefore compares only roughly with the energies here.", "With r²SCAN, VASP also relaxed the states that are stable or nearly so in a larger supercell, of 192 atoms whose images lie 14.3 Å apart, and corrected them likewise. That changed their energies by +0.01 eV at +1, −0.01 eV at 0, −0.01 eV at 0 with the hole trapped and −0.05 eV at −1. The results include those changes, while the structures, the relaxation that follows a capture and any other state's energy are the first cell's. Counting from the valence-band top, the first cell alone gave (+1/−1) at 2.08 eV.", "The level (+1/−1) takes more than one electron at once, but there the charge 0 lies 0.06 eV higher, so near that a negative U isn't shown.", "At a charge of +1, it has 7 O at 2.08 to 2.32 Å, where Hf had 7 O at 2.03 to 2.24 Å. At a charge of −1, it has 7 O at 2.19 to 2.48 Å, where Hf had 7 O at 2.03 to 2.24 Å.", "At a charge of +1 the defect can capture an electron from the conduction-band bottom, which frees 3.97 eV. The atoms then move, by 1.7 amu^½ Å in mass-weighted distance, and give 1.02 eV to phonons, so the emission peaks at 2.95 eV. Of that relaxation, 0.31 eV is the correction for the cell's size, mostly for the ions' polarisation beyond it. The motion and its forces are only those within the cell. By the forces that set off that motion, the phonons' mean energy is 75 meV, and so the Huang–Rhys factor is 14. That makes the band 0.65 eV wide at half its height in the cold, and 0.69 eV at 300 K. The two states' parabolas cross 2.1 eV up, which is the classical barrier to capture without light. Any error in HSE06's gap passes into these energies. This capture is at the level (+1/0), 2.11 eV above the valence-band top and 3.97 eV below the conduction-band bottom. That isn't among the levels above, since the state at a charge of 0 misses being stable by 0.06 eV where it comes nearest. In that state, with one unpaired electron and 67% of the atoms' spin on one Bi and four O, it has 7 O at 2.16 to 2.43 Å, where Hf had 7 O at 2.03 to 2.24 Å. Stiff modes rule the phonons' mean energy, so the Huang–Rhys factor is a lower bound. The electron is taken from its band's edge, though by this method it first traps itself in this crystal, by 0.36 eV, which would lower the zero-phonon line by as much. In our tests in GaN, this method's emission peaks were 0.15 to 0.9 eV too low.", "O₂ is taken as no richer than at 1000 K and 1 bar, and all else is at 0 K. With the Fermi level less than 0.67 eV above the valence-band top, or less than 2.65 eV below the conduction-band bottom, its energy is below zero, so it would form until it had pushed the Fermi level back.", "Only the nearest neighbours are listed, so longer bonds may be left out. HSE06 often makes so wide a gap too narrow, by a few tenths of an eV or, in the widest, by over 2 eV, so levels may lie further from one edge or both than is given, and one just inside the true gap may be missed. The edges' error also passes into the formation energies of charged states, and of those with a shallow or localised carrier.", "The functionals r²SCAN, HSE06 and DD-RSH-CAM agree that this defect can turn positive (a donor level) or negative (an acceptor level), and that it is stable at a charge of +1 and −1. A level counts here however deep it is, and needn't dope the crystal. Further charges may be stable in each. The one level that can be compared is (+1/−1): r²SCAN, HSE06 and DD-RSH-CAM put it 34%, 30% and 34% of the way up their gaps, and differ by 4% of the gap. These results aren't independent: each hybrid starts from r²SCAN's structures and spins and tries no other charge, and r²SCAN takes HSE06's band edges. The programs differ too, since r²SCAN's energies are our DFT code's and a hybrid's are VASP's, which can account for part of any disagreement. In r²SCAN, the two programs put this defect's levels up to 0.15 eV apart, or 2.4% of the gap.", "The remaining notes are on the crystal's structure and ground state.", "The crystal lies 20 meV per atom above another structure of this formula, a measured one (COD 1528988) in space group P2_1/c."]}, "run_times": {"this_property": ["Our DFT code, r²SCAN single point, 6 runs: from 13 s (12 atoms, 96 k-points) to 4.2 min (96 atoms, 1 k-point, spin-polarised) on 4 vCPUs, summing to 14 min.", "Our DFT code, HSE06 single point with band energies (12 atoms, 36 k-points, bands at 10 k-points): 60 s on 16 vCPUs (AMD EPYC).", "Our DFT code, r²SCAN single point with band energies, 2 runs (12 atoms, 128 k-points): 17 s (bands at 4 k-points) and 42 s (bands at 18 k-points) on 4 vCPUs.", "Our DFT code, r²SCAN DFPT Γ-point phonons, permittivity and Born charges with their ground state (12 atoms, 96 k-points, further k-points of its own for the field's response): 32 s on 16 vCPUs (AMD EPYC).", "pydefect, finite-size charge corrections, 32 runs: 2 to 4 s each on 4 vCPUs, summing to 72 s.", "Its runs, timed or not, include those on the perfect crystal, and any on an element, but not those behind its hull of competing phases."]}}